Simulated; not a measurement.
{"formula": "NbVWRu", "space_group": "F-43m", "property": "Mössbauer parameters", "of": {"nucleus": "99Ru"}, "method": {"name": "r²SCAN", "program": "dft", "known_error": "In our tests its isomer shifts missed 11 measured ones by 0.06 mm/s on average, of a range of 1.9."}, "notes": ["The parameters are for atoms at rest. Velocities are for the γ ray of 89.4 keV.", "The isomer shift is against Ru metal, from the density at the nucleus by a straight line that is fitted to the measured shifts of 11 sites. Four of those are complex ions, which we calculated in salts of our own choice.", "The values leave out spin–orbit coupling."], "values": {"sites": {"Ru": {"isomer_shift_mm_per_s": 0.07, "quadrupole_coupling_mm_per_s": 0}}}, "structure": {"cell": {"a": 6.227}, "sites": [["Nb", "4a", 0, 0, 0], ["V", "4b", 0.5, 0.5, 0.5], ["W", "4c", 0.25, 0.25, 0.25], ["Ru", "4d", 0.75, 0.75, 0.75]], "relaxed_in": "r²SCAN", "starting_structure": "a calculated one from the Alexandria database"}, "ground_state": {"method": "r²SCAN", "program": "dft", "energy_above_hull_meV_per_atom": 74, "magnetic_order": "none"}, "notes_on_the_results": {"notes": ["By Löwdin's projections, Ru's d orbitals hold 7.25 electrons. These counts move charge from anions to cations, so they compare only between sites with like neighbours, and to about 0.03 electron.", "The remaining notes are on the crystal's structure and ground state.", "Spin–orbit coupling takes the ground state's density of states at the Fermi level from 0.38 to 0.29 per eV per atom."]}, "run_times": {"this_property": ["r²SCAN single point with electric field gradients, 2 runs (4 atoms): 36 s (19×19×19 k-mesh) and 67 s (25×25×25 k-mesh) on 4 vCPUs (Intel Xeon).", "r²SCAN single point (4 atoms, 15×15×15 k-mesh): 26 s on 4 vCPUs (Intel Xeon).", "Together these used 8.6 vCPU-minutes."]}}